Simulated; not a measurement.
{"formula": "Cu3SbSe3", "space_group": "Pnma", "property": "relaxed structure and ground state", "method": {"name": "r²SCAN-L", "program": "VASP 6.6.1", "in_general": "The crystal is relaxed with density functional theory in VASP, a plane-wave PAW code, using r²SCAN-L, a meta-GGA functional that takes the density's Laplacian in place of the orbitals' kinetic energy, with spin. DFT starts from a learned potential's guess (PET-MAD or PET-OMat) where that lies near the starting structure, and from the starting structure too where the guess goes far. A few collinear magnetic orders are tried wherever a moment survives, and the relaxation keeps the starting symmetry unless such an order lowers it. All this is at 0 K, for perfectly ordered crystals, without zero-point energy, spin–orbit coupling, a Hubbard U or long-range dispersion forces. VASP gives the energies, forces and stresses, and our own optimiser moves the atoms and the cell, with the stress corrected for the finite cutoff. With moments it converges badly in VASP at these settings. In our tests on 16 small magnets a tenth of its runs failed, and only four crystals had a result after four or more hours on 16 CPUs. Four elements that it doesn't take here converged in it to energies that seem too low by over 0.1 eV per atom, and a compound could do the same.", "caveats": ["In our tests this functional took one or more elements, which it isn't run on, to energies that seem too low by over 0.1 eV per atom. A compound could do the same."]}, "caution": "Some of these results are doubtful; see the notes after them.", "values": {"volume_Å3_per_atom": 21.13, "density_g_per_cm3": 6.17, "formation_energy_eV_per_atom": -0.157, "band_gap_eV": 0.64, "least_direct_gap_eV": 0.83, "magnetic_order": "none"}, "structure": {"cell": {"a": 8.033, "b": 10.541, "c": 6.988}, "sites": [["Cu", "4c", 0.1917, 0.25, 0.0656], ["Cu", "8d", 0.1009, 0.0465, 0.2471], ["Sb", "4c", 0.2401, 0.25, 0.6045], ["Se", "4c", -0.0023, 0.25, 0.3552], ["Se", "8d", 0.1552, 0.0648, 0.8432]], "relaxed_in": "r²SCAN-L", "starting_structure": "a measured one from the Crystallography Open Database", "before_relaxation": {"space_group": "Pnma", "cell": {"a": 7.986, "b": 10.614, "c": 6.837}, "sites": [["Cu", "4c", 0.1912, 0.25, 0.0691], ["Cu", "8d", 0.0913, 0.0427, 0.2554], ["Sb", "4c", 0.2511, 0.25, 0.6115], ["Se", "4c", 0.006, 0.25, 0.3643], ["Se", "8d", 0.1611, 0.0658, 0.8447]]}}, "measured": ["Measured at an unlisted temperature: a = 7.986 Å, b = 10.614 Å and c = 6.837 Å (Pfitzner, Zeitschrift für anorganische und allgemeine Chemie 621, 685, 1995; COD 1536567). The relaxed volume is 2.1% larger. In the measured cell, the relaxed fractional coordinates put every atom within 0.11 Å of its measured place. One Cu atom's 2 nearest Cu in the measured crystal lie at a mean of 2.66 Å, and in the relaxed one the same atoms lie at a mean of 2.60 Å. Either the calculation or the measurement may be at fault, since published coordinates are often much less sure than the cell."], "notes_on_the_results": {"notes": ["Relaxed Cu₃SbSe₃: space group Pnma, 28 atoms in the primitive cell, 21.13 Å³ per atom, 6.17 g/cm³", "Neighbours: Cu1 has 4 Se (2 at 2.51, 1 at 2.52 and 1 at 2.55 Å) and 2 Cu at 2.60 Å [CuSe₄ tetrahedron, angles 102 to 115°]. Cu2 has 4 Se (3 at 2.38 to 2.45 and 1 at 2.86 Å) and 1 Cu at 2.60 Å [CuSe₄, with angles of 85 to 129°]. Sb has 3 Se (1 at 2.61 and 2 at 2.66 Å) [SbSe₃ trigonal pyramid]. Se1 has 4 Cu (2 at 2.42, 1 at 2.52 and 1 at 2.55 Å) and 1 Sb at 2.61 Å. Se2 has 4 Cu (3 at 2.38 to 2.51 and 1 at 2.86 Å) and 1 Sb at 2.66 Å. The shortest Cu–Sb distance is 3.25 Å.", "DFT ends in this structure from a learned potential's guess. From the starting structure it ends in a similar one, which isn't clearly lower.", "Formation energy: −0.157 eV per atom, from fcc Cu (space group Fm-3m), rhombohedral Sb (space group R-3m) and trigonal Se (space group P3_121).", "Magnetism: no moments survive from a start with parallel spins.", "Band gap (r²SCAN-L): 0.64 eV, indirect, from Γ to the zone-boundary point k = (0, 0.5, 0.5). The least direct gap is 0.83 eV, at a point near k = (0.07, 0, 0.11). Here k is in the reciprocal axes of the conventional cell."]}, "run_times": {"this_calculation": ["The learned potential PET-MAD, first guess at the structure, which DFT may not use (28 atoms): 16 s on 4 vCPUs (AMD EPYC).", "VASP, r²SCAN-L single point, 7 runs (28 atoms): from 8.2 min (12 k-points, spin-polarised, light settings) to 35 min (64 k-points) on 16 vCPUs, summing to 2.2 h.", "The learned potential PET-OMat, finite-difference Hessian to precondition DFT's relaxation, 3 runs (28 atoms): 12 to 13 s each on 4 vCPUs (Intel Xeon), summing to 37 s.", "VASP, r²SCAN-L relaxation, 3 runs (28 atoms): from 35 min (24 k-points, 5 steps) to 80 min (24 k-points, 12 steps) on 16 vCPUs (AMD EPYC), summing to 2.5 h.", "VASP, r²SCAN-L single point with band energies (28 atoms, 36 k-points, bands at 180 k-points): 63 min on 16 vCPUs (AMD EPYC).", "Together these used 93 vCPU-hours."]}}